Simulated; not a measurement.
{"formula": "CuAu3Al2", "space_group": "C2/m", "property": "Bader charges", "method": {"name": "r²SCAN, with Bader's analysis of the density", "program": "our DFT code", "known_error": "In our tests on over 100 crystals, our DFT code's and VASP's mean charges of an element differed by 0.01 e in the median, and by about 0.3 e at most, in perchlorates, where our DFT code's match a calculation with all the electrons."}, "notes": ["Sites are numbered by element in the order of the structure's list, and are given only where an element's atoms differ by 0.05 e or more.", "A Bader charge is not an oxidation state: in a salt it's usually smaller, and in an alloy it also counts how the atoms share the space.", "Our own script averages the atoms' charges, and gives any maximum of the density on a bond between two like atoms of a non-metal or metalloid to those atoms.", "Electrons between the atoms, as in an electride, count as an atom's unless the density has a maximum there.", "The values leave out spin–orbit coupling."], "structure": {"cell": {"a": 11.956, "b": 4.807, "c": 7.27, "beta": 114.16}, "sites": [["Cu", "4i", 0.12, 0, 0.1201], ["Au", "4i", 0.04, 0, 0.7231], ["Au", "4i", 0.3062, 0, 0.9408], ["Au", "4i", 0.3569, 0, 0.3852], ["Al", "4i", 0.1914, 0, 0.5294], ["Al", "4i", 0.4663, 0, 0.7858]], "relaxed_in": "r²SCAN", "starting_structure": "a calculated one from the Alexandria database"}, "values": {"mean_charges_e": {"Cu": 0.15, "Au": -1.32, "Al": 1.9}, "charges_of_unlike_sites_e": {"Au1": -1.23, "Au2": -1.14, "Au3": -1.59}, "mean_basin_volumes_Å3": {"Cu": 12.4, "Au": 23.2, "Al": 6.7}}, "ground_state": {"method": "r²SCAN", "program": "our DFT code", "energy_above_hull_meV_per_atom": 43, "magnetic_order": "none"}, "run_times": {"this_property": ["Our DFT code, r²SCAN single point with Bader charges (12 atoms, 525 k-points): 21 s on 16 vCPUs (AMD EPYC)."]}}